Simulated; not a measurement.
{"formula": "Ir2Al2Si", "space_group": "P-3m1", "property": "plasma frequency and Fermi velocity", "method": {"name": "r²SCAN", "program": "The DFT code and BoltzTraP2 26.3.1", "known_error": "In our tests on 28 metals, its plasma frequencies missed the measured ones by 13% in the median and were mostly too high, most of all in the magnets Fe and FeSn, at 1.7 and 2.6 times the measured."}, "notes": ["BoltzTraP2 interpolated the bands from 336 irreducible k-points. The sums over the Fermi surface are at 300 K, without spin–orbit coupling. The plasma frequency is Drude's, unscreened. All electrons are taken to have one mean free path λ, which isn't calculated. Correlations that make electrons heavier are left out."], "values": {"plasma_frequency_eV": 5.86, "rms_fermi_velocity_1e5_m_per_s": 7.59, "resistivity_times_mean_free_path_1e-16_ohm_m2": 11.3, "lowest_plasma_frequency_eV": 4.43, "highest_plasma_frequency_eV": 6.46, "resistivity_times_mean_free_path_along_best_axis_1e-16_ohm_m2": 9.39, "resistivity_times_mean_free_path_along_worst_axis_1e-16_ohm_m2": 19.4}, "structure": {"cell": {"a": 4.076, "c": 5.216}, "sites": [["Ir", "2d", "1/3", "2/3", 0.1532], ["Al", "2d", "1/3", "2/3", 0.6353], ["Si", "1a", 0, 0, 0]], "relaxed_in": "r²SCAN", "starting_structure": "a calculated one from the Alexandria database"}, "ground_state": {"method": "r²SCAN", "program": "dft", "energy_above_hull_meV_per_atom": 60, "magnetic_order": "none"}, "notes_on_the_results": {"notes": ["The plasma frequency is 6.46 eV in the ab plane and 4.43 along c, with a root mean square of 5.86. On their own k-mesh, these sums have 0.34 states per eV and atom at the Fermi level.", "The resistivity times λ is 9.39 × 10⁻¹⁶ Ω m² in the ab plane and 19.4 along c, with a harmonic mean of 11.3."]}, "run_times": {"this_property": ["r²SCAN single point with band energies, 3 runs (5 atoms, 800 k-points): from 8 s (bands at 101 k-points) to 17 s (bands at 320 k-points) on 4 vCPUs, summing to 35 s.", "BoltzTraP2, band interpolation and Boltzmann transport, 2 runs (5 atoms, 3 bands): 9 s (101 irreducible k-points) and 10 s (336 irreducible k-points) on 4 vCPUs (AMD EPYC).", "Together these used 3.6 vCPU-minutes."]}}